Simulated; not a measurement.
{"formula": "TlSrMnI5", "space_group": "C2/c", "property": "orbital make-up of the electronic states", "method": {"name": "r²SCAN+U+rVV10 (U = 1.7 eV on Mn), with Löwdin's projections of the states", "program": "our DFT code", "known_error": "In our tests on eleven compounds of Cr to Ni, VASP's U, which acts on other orbitals than our DFT code's, gave the d states 1 to 9 points more of the valence edge, in one made the lowest empty state another band's, and moved the d states' centre up by up to 0.4 eV and the anion's p down by up to 0.6 in the five where those were compared, while another choice of orbitals often changes a share by 10 to 60% of itself."}, "notes": ["Our DFT code projects the states on free atoms' orbitals, made orthogonal by Löwdin's method, and our own script averages over energy, so counts and shares are approximate.", "A shell's centre is the mean energy of the middle 80% of its filled states, over all its element's atoms, and its marks are the means around their 10% and 90% points. Its count includes its share of the bonds, so a formally empty shell has one too.", "Energies are from the valence-band top, and states are counted down to −12 eV, or −17 for Tl 6s, Tl 6p and I 5p. A shell may have gaps between its marks, so its centre is a mean and needn't be a level. Weight in a distant band can pull a mark far out, and the centre too.", "The U lowers the filled states of the shell that it acts on and raises the empty ones, so these figures depend on its size.", "The shares of the highest filled and the lowest empty state are means over any states that are degenerate with them. Those within 0.3 eV can differ, since a flatter band nearby can outweigh that state.", "The rest of the states lies in shells that aren't named, such as most elements' outer s, or in no orbital, as between the atoms. Most metals' empty p shells aren't projected on, so their neighbours' counts and shares take in part of that weight.", "The empty d shell of Sr is projected on for the shares, and not for the counts.", "The d shell of Sr is wide enough to take in part of the neighbours' states, so its weight in the filled states can be too high.", "These states are calculated without spin–orbit coupling, which would split I 5p and Tl 6p.", "The remaining notes are on the crystal's structure and ground state.", "In our tests on five chlorides and bromides, the gap in r²SCAN with a U was up to 1.5 eV too narrow.", "With spin–orbit coupling a gap in r²SCAN+U+rVV10 is usually too narrow, so it needn't be nearer the real one than the gap without.", "r²SCAN+U+rVV10 can choose the wrong magnetic order, or give one to a crystal that really has none."], "caution": "The crystal's structure or ground state is in some doubt; see the notes after the results.", "values": {"filled_shells": {"Tl 6s": {"electrons_per_atom": 2.0, "centre_eV": -3.82, "lower_mark_eV": -4.5, "upper_mark_eV": -0.5}, "Tl 6p": {"electrons_per_atom": 0.8, "centre_eV": null, "lower_mark_eV": null, "upper_mark_eV": -0.8}, "Mn 3d": {"electrons_per_atom": 5.3, "centre_eV": -3.46, "lower_mark_eV": -3.8, "upper_mark_eV": -1.3}, "I 5p": {"electrons_per_atom": 5.6, "centre_eV": -1.14, "lower_mark_eV": -2.6, "upper_mark_eV": -0.2}}, "shares_within_0.3_eV_of_the_valence_band_top_percent": {"I 5p": 89, "Tl 6s": 4, "Mn 3d": 3, "Sr 4d": 2, "the rest": 1}, "shares_within_0.3_eV_of_the_conduction_band_bottom_percent": {"Mn 3d": 63, "Tl 6p": 22, "I 5p": 4, "Sr 4d": 3, "the rest": 9}, "shares_of_the_highest_filled_state_percent": {"I 5p": 93, "Mn 3d": 4, "Tl 6s": 1, "Sr 4d": 1, "the rest": 1}, "shares_of_the_lowest_empty_state_percent": {"Tl 6p": 62, "Mn 3d": 23, "I 5p": 3, "Sr 4d": 1, "the rest": 10}}, "structure": {"cell": {"a": 10.195, "b": 13.564, "c": 11.093, "beta": 112.57}, "sites": [["Tl", "4e", 0, 0.3614, 0.25], ["Sr", "4a", 0, 0, 0], ["Mn", "4e", 0, 0.6798, 0.25], ["I", "4e", 0, 0.11, 0.25], ["I", "8f", 0.1429, 0.2092, 0.6373], ["I", "8f", 0.1704, 0.4331, 0.9546]], "relaxed_in": "r²SCAN+U+rVV10 (U = 1.7 eV on Mn)", "starting_structure": "a calculated one from the Alexandria database"}, "ground_state": {"method": "r²SCAN+U+rVV10", "program": "our DFT code", "energy_above_hull_meV_per_atom": 77, "magnetic_order": "antiferromagnetic", "kind_of_order_is_decided_in_this_method": false}, "notes_on_the_results": {"notes": ["Part of Tl 6p lies far down, among the s bands, which pull its lower mark down to −11.5 eV, and can pull its centre too, which comes out at −3.14 eV, so neither is given as a value.", "The remaining notes are on the crystal's structure and ground state.", "The magnetic order is undecided, since the lowest states are too close to rank with confidence.", "The gap depends on the order: in r²SCAN+U+rVV10 and on the same k-points, another state, with a net moment of 5.0 μB per formula unit, has a gap that is 0.10 eV narrower."]}, "run_times": {"this_property": ["Our DFT code, r²SCAN+U+rVV10 single point with density of states, 2 runs (16 atoms, 48 k-points, 294-point k-mesh for the density of states, spin-polarised): 10 to 17 min each on 16 vCPUs (Intel Xeon).", "Of these, the runs added for the analysis of the shells (methods run: r²SCAN+U+rVV10) used 4.4 vCPU-hours.", "Of these, the runs added for the analysis of the band edges (methods run: r²SCAN+U+rVV10) used 2.8 vCPU-hours.", "A calculation may also rest on runs that weren't added for it."]}}